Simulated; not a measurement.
{"formula": "Mg3PtAu2Ga3", "space_group": "P-62m", "property": "plasma frequency and Fermi velocity", "method": {"name": "r²SCAN", "program": "The DFT code and BoltzTraP2 26.3.1", "known_error": "In our tests on 28 metals, its plasma frequencies missed the measured ones by 13% in the median and were mostly too high, most of all in the magnets Fe and FeSn, at 1.7 and 2.6 times the measured."}, "notes": ["BoltzTraP2 interpolated the bands from 703 irreducible k-points. The sums over the Fermi surface are at 300 K, without spin–orbit coupling. The plasma frequency is Drude's, unscreened. All electrons are taken to have one mean free path λ, which isn't calculated. Correlations that make electrons heavier are left out."], "values": {"plasma_frequency_eV": 5.46, "rms_fermi_velocity_1e5_m_per_s": 7.37, "resistivity_times_mean_free_path_1e-16_ohm_m2": 13.8, "lowest_plasma_frequency_eV": 5.41, "highest_plasma_frequency_eV": 5.49, "resistivity_times_mean_free_path_along_best_axis_1e-16_ohm_m2": 12.8, "resistivity_times_mean_free_path_along_worst_axis_1e-16_ohm_m2": 14.3}, "structure": {"cell": {"a": 7.205, "c": 3.484}, "sites": [["Mg", "3f", 0.3872, 0, 0], ["Pt", "1a", 0, 0, 0], ["Au", "2d", "1/3", "2/3", 0.5], ["Ga", "3g", 0.7339, 0, 0.5]], "relaxed_in": "r²SCAN", "starting_structure": "a calculated one from the Open Quantum Materials Database"}, "ground_state": {"method": "r²SCAN", "program": "dft", "energy_above_hull_meV_per_atom": 0, "magnetic_order": "none"}, "notes_on_the_results": {"notes": ["The plasma frequency is 5.49 eV in the ab plane and 5.41 along c, with a root mean square of 5.46. On their own k-mesh, these sums have 0.37 states per eV and atom at the Fermi level.", "The resistivity times λ is 14.3 × 10⁻¹⁶ Ω m² in the ab plane and 12.8 along c, with a harmonic mean of 13.8."]}, "run_times": {"this_property": ["r²SCAN single point with band energies, 2 runs (9 atoms, 396 k-points): 19 s (bands at 56 k-points) and 28 s (bands at 120 k-points) on 4 vCPUs (AMD EPYC).", "r²SCAN single point with band energies, 5 runs (9 atoms, 396 k-points): from 13 s (bands at 294 k-points) to 22 s (bands at 703 k-points) on 16 vCPUs (AMD EPYC), summing to 85 s.", "BoltzTraP2, band interpolation and Boltzmann transport, 4 runs (9 atoms, 6 bands): from 9 s (703 irreducible k-points) to 14 s (294 irreducible k-points) on 4 vCPUs (AMD EPYC), summing to 47 s.", "Together these used 29 vCPU-minutes."]}}